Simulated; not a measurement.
{"formula": "LaBiIn2Se4", "space_group": "P2/m", "property": "band gap under pressure", "method": {"name": "r²SCAN+rVV10, from cells of slightly less and more volume with the shape and atoms relaxed, at 0 K", "program": "dft", "known_error": "In our tests of r²SCAN on nine mostly stiff crystals without moments, the gap's dE/d ln V was on average 1.0 eV from the measured one and its dE/dP 7 meV per GPa, though a soft crystal's error per GPa can be many times that."}, "notes": ["The remaining notes are on the crystal's structure and ground state.", "Without spin–orbit coupling, the gap in r²SCAN+rVV10 of a compound of Pb, Bi or Po can be far wider than the real one, as it is in PbTe and Bi₂Te₃."], "caution": "Some of these results are doubtful; see the notes after them.", "structure": {"cell": {"a": 7.438, "b": 4.297, "c": 7.887, "beta": 108.42}, "sites": [["La", "1a", 0, 0, 0], ["Bi", "1e", 0.5, 0.5, 0], ["In", "1f", 0, 0.5, 0.5], ["In", "1g", 0.5, 0, 0.5], ["Se", "2m", 0.2605, 0, 0.7754], ["Se", "2n", 0.2429, 0.5, 0.2232]], "relaxed_in": "r²SCAN+rVV10", "starting_structure": "a calculated one from the Alexandria database"}, "values": {"gap_slope_with_pressure_meV_per_GPa": null, "gap_slope_with_log_volume_eV": null, "least_direct_gap_slope_with_log_volume_eV": null, "hydrostatic_bulk_modulus_GPa": 39.0}, "ground_state": {"method": "r²SCAN+rVV10", "program": "dft", "energy_above_hull_meV_per_atom": 158, "band_gap_eV": 0.08, "band_gap_with_spin_orbit_eV": 0.0, "magnetic_order": "none"}, "notes_on_the_results": {"notes": ["With 1% less and more volume (steps of 0.01 in ln V), and the shape and atoms relaxed, the pressure changes by +0.40 and −0.38 GPa, which is a bulk modulus of 39.0 GPa. Each 1% of volume changes a by 0.28%, b by 0.30% and c by 0.42%, and the angles too.", "The r²SCAN+rVV10 gap falls under 0.05 eV, which counts as none, when squeezed, so no slope is given. From the squeezed cell to the stretched one, the conduction bands begin 0.033, 0.081 and 0.124 eV above the top of the valence bands.", "Spin–orbit coupling closes the gap in r²SCAN+rVV10, so these values, which leave it out, may be far off.", "The remaining notes are on the crystal's structure and ground state.", "Spin–orbit coupling takes the ground state's density of states at the Fermi level from 0.00 to 0.02 per eV per atom."]}, "run_times": {"this_property": ["r²SCAN+rVV10 relaxation in a fixed cell, 7 runs (8 atoms, 168 k-points): from 9 s (1 step) to 17 s (4 steps) on 16 vCPUs (AMD EPYC), summing to 89 s.", "r²SCAN+rVV10 single point with band energies, 3 runs (8 atoms, bands at 145 k-points): from 7 s (100 k-points) to 13 s (96 k-points) on 16 vCPUs (AMD EPYC), summing to 28 s.", "Together these used 31 vCPU-minutes."]}}